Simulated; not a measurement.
{"material": "amorphous SiTiO₄ on 3C-SiC", "family": "amorphous insulators on silicon, germanium and other cubic channels", "design": {"channel": "3C-SiC", "host": "Si", "guest": "Ti", "share": 0.5, "nitrogen": 0}, "what": "one periodic stack of amorphous SiTiO₄ and 3C-SiC(001), with two interfaces", "formula": "Ti15C60O80Si85", "method": "A stack is periodic, with two abrupt interfaces on 3C-SiC(001), and has no native oxide, interlayer, hydrogen or fixed charge. Both of the channel's faces end in Si. The insulator has just enough extra anions to take the electrons of the faces' cut bonds. The insulator was melted and quenched between the faces by the learned potential PET-MAD, with every mass set to 25 u, under restraints that keep the channel whole, its back bonds free of anions, the anions apart and the film unpolarised. Then r²SCAN relaxed it for up to about eight steps at one k-point, with the channel's inner planes held, and lined up the two sides by the potentials at their atoms. The insulator's edges are medians over 6 cells of the glass alone, which PET-MAD quenched and r²SCAN relaxed. They are from PBE0 with 1/ε∞ of exact exchange, in one snapshot of PET-MAD's zero-point and 300 K vibrations. The channel's edges are HSE06's at r²SCAN's lattice, with the valence edge raised as spin–orbit coupling raises r²SCAN's. The code is our DFT code, but for the channel's lattice and spin–orbit shift and the glass's ε∞, which are VASP's.", "check_against_measurements": {"summary": "This method failed its check, against internal photoemission from one group on 12 channels and photoemission from seven groups on silicon. Between channels, a change in the insulator's conduction edge over the channel's valence edge was 0.68 eV off (root mean square), where 0.5 was allowed and predicting no change gives 0.70. A change of insulator was 0.69 eV off for electrons, against 0.64, and 0.87 for holes, against 0.92. Without silica, both were about twice as far off as predicting no change. Against internal photoemission, the conduction edges of insulators other than silica lay 0.5 eV too low on silicon, on average, and 0.5 eV too high on germanium. Barriers for holes were 0.7 eV too high on average, and Al₂O₃'s and HfO₂'s on silicon 0.9 to 2.3 eV too high. Nine of the alloy channels weren't compared, SiGe among them. The channel's gap, which the barrier for electrons subtracts, is unchecked, as are the density, the permittivity and the bonds.", "properties": {}}, "caveats": ["The potential feels no long-range field, and it sets where the ions near the interface end up, and so the interface's dipole. Melting eight pairs again in r²SCAN moved their mean barriers by up to 0.7 eV, and the standard errors leave that out.", "A stack has a gap if r²SCAN gives it over 0.3 eV at its one k-point. The others are averaged in, and the mean is unsound if they are the majority.", "By our own rule, a cell is partly crystallised if its cations' strongest Bragg peak is over half a perfect crystal's. Glassy ones have 0.15 to 0.4 of it, and some lie between.", "The hybrid's gaps of these glasses can miss those of real films by about 2 eV either way. Silica's is 9.9 eV against a measured 8.9 (Afanas'ev and Stesmans, 2000)."], "against_photoemission": "This very pair wasn't compared. In the check's SiO₂ on 3C-SiC, the insulator's conduction edge over the channel's valence edge is within 0.1 eV of one group's measured value, and the barrier for holes is 1.09 eV above what follows from that group's gap of the insulator. This design may miss by another amount.", "this_stack": {"electron_barrier_ev": 1.792, "hole_barrier_ev": 2.563, "r2scan_gap_at_one_k_point_ev": 2.276}, "mean_of_all_stacks": {"electron_barrier_ev": 1.891, "hole_barrier_ev": 2.466, "percent_with_a_gap": 100.0}, "partly_crystallised": false, "strongest_bragg_peak_of_the_cations": 0.197, "mean_atom_of_the_channel_faces": {"bonds_to_insulator_anions": 2.05, "bonds_to_insulator_cations": 0.0, "bonds_along_the_face": 0.0, "share_with_under_four_bonds": 0.0}, "largest_force_left_ev_angstrom": 0.07, "quench_ps": 14.1, "structure_from_learned_potential": {"lattice_angstrom": [[8.708, 4.354, 0.0], [-4.354, 8.708, 0.0], [0.0, 0.0, 31.953]], "sites_fractional": [["Si", 0.9876, 0.9971, 0.4046], ["Si", 0.2663, 0.093, 0.4113], ["Si", 0.2047, 0.4124, 0.4152], ["Si", 0.5079, 0.5002, 0.4061], ["Si", 0.4329, 0.8015, 0.4138], ["Si", 0.7116, 0.9053, 0.4053], ["Si", 0.6261, 0.2103, 0.4128], ["Si", 0.913, 0.302, 0.4044], ["Si", 0.7933, 0.5965, 0.406], ["Si", 0.0754, 0.7019, 0.4081], ["C", 0.2466, 0.2519, 0.3777], ["C", 0.3475, 0.9465, 0.3799], ["C", 0.4543, 0.6536, 0.3751], ["C", 0.558, 0.3458, 0.3755], ["C", 0.6521, 0.058, 0.3758], ["C", 0.751, 0.75, 0.3732], ["C", 0.8521, 0.4501, 0.373], ["C", 0.9487, 0.1503, 0.3719], ["C", 0.0415, 0.8482, 0.3725], ["C", 0.1495, 0.5539, 0.3768], ["Si", 0.1027, 0.2017, 0.3405], ["Si", 0.2, 0.8969, 0.3418], ["Si", 0.3001, 0.6028, 0.3419], ["Si", 0.3995, 0.2974, 0.3427], ["Si", 0.4974, 0.0027, 0.3427], ["Si", 0.6, 0.7009, 0.3398], ["Si", 0.7018, 0.3986, 0.3398], ["Si", 0.7989, 0.1023, 0.3394], ["Si", 0.8977, 0.7986, 0.3387], ["Si", 0.0038, 0.5012, 0.3404], ["C", 0.15, 0.05, 0.3066], ["C", 0.45, 0.15, 0.3066], ["C", 0.35, 0.45, 0.3066], ["C", 0.65, 0.55, 0.3066], ["C", 0.55, 0.85, 0.3066], ["C", 0.85, 0.95, 0.3066], ["C", 0.75, 0.25, 0.3066], ["C", 0.05, 0.35, 0.3066], ["C", 0.95, 0.65, 0.3066], ["C", 0.25, 0.75, 0.3066], ["Si", 0.0, 0.0, 0.2725], ["Si", 0.3, 0.1, 0.2725], ["Si", 0.2, 0.4, 0.2725], ["Si", 0.5, 0.5, 0.2725], ["Si", 0.4, 0.8, 0.2725], ["Si", 0.7, 0.9, 0.2725], ["Si", 0.6, 0.2, 0.2725], ["Si", 0.9, 0.3, 0.2725], ["Si", 0.8, 0.6, 0.2725], ["Si", 0.1, 0.7, 0.2725], ["C", 0.25, 0.25, 0.2385], ["C", 0.35, 0.95, 0.2385], ["C", 0.45, 0.65, 0.2385], ["C", 0.55, 0.35, 0.2385], ["C", 0.65, 0.05, 0.2385], ["C", 0.75, 0.75, 0.2385], ["C", 0.85, 0.45, 0.2385], ["C", 0.95, 0.15, 0.2385], ["C", 0.05, 0.85, 0.2385], ["C", 0.15, 0.55, 0.2385], ["Si", 0.1, 0.2, 0.2044], ["Si", 0.2, 0.9, 0.2044], ["Si", 0.3, 0.6, 0.2044], ["Si", 0.4, 0.3, 0.2044], ["Si", 0.5, 1.0, 0.2044], ["Si", 0.6, 0.7, 0.2044], ["Si", 0.7, 0.4, 0.2044], ["Si", 0.8, 0.1, 0.2044], ["Si", 0.9, 0.8, 0.2044], ["Si", 1.0, 0.5, 0.2044], ["C", 0.15, 0.05, 0.1703], ["C", 0.45, 0.15, 0.1703], ["C", 0.35, 0.45, 0.1703], ["C", 0.65, 0.55, 0.1703], ["C", 0.55, 0.85, 0.1703], ["C", 0.85, 0.95, 0.1703], ["C", 0.75, 0.25, 0.1703], ["C", 0.05, 0.35, 0.1703], ["C", 0.95, 0.65, 0.1703], ["C", 0.25, 0.75, 0.1703], ["Si", 0.0, 0.0, 0.1363], ["Si", 0.3, 0.1, 0.1363], ["Si", 0.2, 0.4, 0.1363], ["Si", 0.5, 0.5, 0.1363], ["Si", 0.4, 0.8, 0.1363], ["Si", 0.7, 0.9, 0.1363], ["Si", 0.6, 0.2, 0.1363], ["Si", 0.9, 0.3, 0.1363], ["Si", 0.8, 0.6, 0.1363], ["Si", 0.1, 0.7, 0.1363], ["C", 0.25, 0.25, 0.1022], ["C", 0.35, 0.95, 0.1022], ["C", 0.45, 0.65, 0.1022], ["C", 0.55, 0.35, 0.1022], ["C", 0.65, 0.05, 0.1022], ["C", 0.75, 0.75, 0.1022], ["C", 0.85, 0.45, 0.1022], ["C", 0.95, 0.15, 0.1022], ["C", 0.05, 0.85, 0.1022], ["C", 0.15, 0.55, 0.1022], ["Si", 0.0979, 0.1993, 0.0689], ["Si", 0.1947, 0.8989, 0.0675], ["Si", 0.2976, 0.6017, 0.0692], ["Si", 0.4034, 0.3008, 0.0676], ["Si", 0.5012, 0.0022, 0.0683], ["Si", 0.5984, 0.6994, 0.0686], ["Si", 0.6939, 0.3994, 0.0669], ["Si", 0.7964, 0.1027, 0.0687], ["Si", 0.903, 0.8012, 0.0678], ["Si", 0.0004, 0.5026, 0.0686], ["C", 0.1415, 0.0479, 0.0327], ["C", 0.4538, 0.1516, 0.0316], ["C", 0.3465, 0.4526, 0.0363], ["C", 0.6416, 0.5487, 0.032], ["C", 0.5499, 0.8505, 0.036], ["C", 0.8467, 0.9527, 0.0364], ["C", 0.7423, 0.2503, 0.0321], ["C", 0.0474, 0.3506, 0.0363], ["C", 0.9537, 0.652, 0.0318], ["C", 0.2455, 0.7492, 0.0333], ["Si", 0.9758, 0.028, 0.0004], ["Si", 0.2971, 0.0972, 0.0025], ["Si", 0.2011, 0.3872, 0.0038], ["Si", 0.476, 0.5271, 0.9993], ["Si", 0.3972, 0.8128, 0.0032], ["Si", 0.7036, 0.8874, 0.0029], ["Si", 0.6094, 0.1737, 0.9932], ["Si", 0.8947, 0.3147, 0.0028], ["Si", 0.7971, 0.6003, 0.0013], ["Si", 0.1126, 0.6751, 0.9958], ["O", 0.3369, 0.5186, 0.8206], ["O", 0.2323, 0.8027, 0.6613], ["Ti", 0.8197, 0.6029, 0.615], ["O", 0.3606, 0.2298, 0.9027], ["Ti", 0.6267, 0.0554, 0.8005], ["O", 0.1146, 0.5406, 0.6774], ["O", 0.8937, 0.507, 0.7226], ["O", 0.3736, 0.4399, 0.4296], ["O", 0.5373, 0.1605, 0.7601], ["O", 0.1763, 0.3529, 0.6164], ["O", 0.0374, 0.7304, 0.7361], ["Ti", 0.5255, 0.5549, 0.5542], ["O", 0.3383, 0.5697, 0.5331], ["O", 0.654, 0.4767, 0.6812], ["Ti", 0.251, 0.4099, 0.5678], ["O", 0.0748, 0.4275, 0.5397], ["O", 0.5773, 0.8686, 0.4321], ["O", 0.1575, 0.003, 0.9185], ["O", 0.6515, 0.549, 0.4306], ["Si", 0.7099, 0.7505, 0.7836], ["O", 0.9414, 0.1767, 0.9781], ["O", 0.6994, 0.7805, 0.8814], ["Si", 0.2441, 0.7811, 0.6122], ["O", 0.7025, 0.914, 0.7727], ["O", 0.5936, 0.449, 0.5147], ["O", 0.5717, 0.2084, 0.4621], ["Si", 0.0484, 0.8806, 0.9244], ["O", 0.5587, 0.2092, 0.5401], ["O", 0.8019, 0.2125, 0.5417], ["Si", 0.3838, 0.5554, 0.8687], ["O", 0.111, 0.0302, 0.705], ["Si", 0.0478, 0.5696, 0.7229], ["Ti", 0.2579, 0.9212, 0.7047], ["O", 0.9258, 0.4561, 0.6232], ["Si", 0.4336, 0.1786, 0.7202], ["O", 0.1512, 0.5208, 0.9772], ["O", 0.6944, 0.6667, 0.7411], ["O", 0.4755, 0.277, 0.6808], ["Ti", 0.4114, 0.1548, 0.5059], ["O", 0.2432, 0.2414, 0.9791], ["Ti", 0.1788, 0.1774, 0.8978], ["O", 0.2427, 0.5427, 0.8958], ["Ti", 0.5196, 0.8835, 0.562], ["O", 0.0793, 0.4434, 0.836], ["O", 0.1446, 0.4915, 0.7574], ["Ti", 0.0102, 0.4983, 0.4945], ["O", 0.6575, 0.0215, 0.9762], ["O", 0.1701, 0.6345, 0.5953], ["O", 0.5837, 0.7298, 0.5394], ["Si", 0.852, 0.7313, 0.8664], ["O", 0.8502, 0.9508, 0.4315], ["O", 0.4089, 0.0256, 0.6996], ["O", 0.4336, 0.7133, 0.8768], ["O", 0.9078, 0.5935, 0.8893], ["Si", 0.759, 0.5824, 0.703], ["Si", 0.0614, 0.7267, 0.565], ["O", 0.5955, 0.2448, 0.9464], ["O", 0.6649, 0.2484, 0.6158], ["Si", 0.1779, 0.5335, 0.8056], ["O", 0.5023, 0.4442, 0.8836], ["O", 0.1177, 0.0456, 0.4315], ["O", 0.3507, 0.9551, 0.9786], ["O", 0.2943, 0.2643, 0.5348], ["O", 0.8404, 0.4356, 0.4909], ["O", 0.1673, 0.7682, 0.4438], ["Ti", 0.1053, 0.204, 0.7245], ["O", 0.1127, 0.7498, 0.9499], ["O", 0.0785, 0.6866, 0.5159], ["O", 0.7807, 0.2558, 0.4332], ["Ti", 0.56, 0.3789, 0.6408], ["O", 0.3398, 0.1278, 0.4542], ["O", 0.8409, 0.718, 0.815], ["O", 0.4286, 0.4359, 0.5975], ["O", 0.1069, 0.1474, 0.8477], ["Si", 0.1087, 0.8082, 0.7762], ["O", 0.9024, 0.7126, 0.5762], ["O", 0.8075, 0.6863, 0.6654], ["O", 0.0446, 0.3452, 0.4333], ["Si", 0.0631, 0.4109, 0.6485], ["O", 0.0285, 0.2893, 0.6809], ["Si", 0.6783, 0.1616, 0.573], ["O", 0.9444, 0.9321, 0.9605], ["O", 0.285, 0.2328, 0.7371], ["O", 0.6567, 0.9989, 0.5809], ["O", 0.655, 0.5383, 0.5993], ["O", 0.9899, 0.2107, 0.7689], ["Ti", 0.2602, 0.6596, 0.4857], ["O", 0.4435, 0.6771, 0.9772], ["O", 0.9329, 0.6396, 0.4331], ["O", 0.257, 0.8577, 0.7583], ["Ti", 0.0657, 0.4855, 0.8908], ["O", 0.4399, 0.4304, 0.9604], ["O", 0.4063, 0.7241, 0.4587], ["Ti", 0.9665, 0.1004, 0.8123], ["O", 0.0629, 0.3166, 0.9139], ["O", 0.4132, 0.9791, 0.5259], ["Si", 0.5565, 0.7973, 0.8545], ["O", 0.5758, 0.7131, 0.811], ["O", 0.1358, 0.6944, 0.8123], ["Si", 0.4764, 0.3324, 0.921], ["O", 0.1369, 0.8683, 0.5811], ["O", 0.4023, 0.8039, 0.5996], ["O", 0.5329, 0.9584, 0.8421], ["O", 0.7816, 0.1213, 0.8247], ["O", 0.747, 0.7439, 0.9779], ["O", 0.847, 0.4561, 0.9771], ["Ti", 0.7059, 0.3062, 0.4998], ["O", 0.1783, 0.5077, 0.4628], ["O", 0.9654, 0.8474, 0.8818], ["O", 0.0162, 0.9328, 0.7931]]}, "structure_after_r2scan": {"lattice_angstrom": [[8.708, 4.354, 0.0], [-4.354, 8.708, 0.0], [0.0, 0.0, 31.953]], "sites_fractional": [["Si", 0.9893, 0.9975, 0.4046], ["Si", 0.2698, 0.09, 0.411], ["Si", 0.2084, 0.4115, 0.4142], ["Si", 0.5118, 0.4994, 0.4054], ["Si", 0.4346, 0.8006, 0.4128], ["Si", 0.7128, 0.9051, 0.4049], ["Si", 0.6284, 0.2086, 0.4111], ["Si", 0.9158, 0.3032, 0.4041], ["Si", 0.7959, 0.5971, 0.4058], ["Si", 0.0775, 0.7012, 0.4088], ["C", 0.249, 0.2502, 0.3778], ["C", 0.3486, 0.9447, 0.3793], ["C", 0.4559, 0.6527, 0.3748], ["C", 0.5605, 0.345, 0.3749], ["C", 0.6538, 0.0572, 0.3751], ["C", 0.7519, 0.75, 0.3731], ["C", 0.854, 0.4505, 0.3729], ["C", 0.9501, 0.1507, 0.3719], ["C", 0.0434, 0.8479, 0.373], ["C", 0.1512, 0.5538, 0.3767], ["Si", 0.1038, 0.2012, 0.3405], ["Si", 0.2004, 0.8966, 0.3417], ["Si", 0.3011, 0.6026, 0.3419], ["Si", 0.4009, 0.2974, 0.3426], ["Si", 0.4984, 0.0019, 0.3424], ["Si", 0.6011, 0.701, 0.3398], ["Si", 0.7038, 0.3987, 0.3396], ["Si", 0.8003, 0.1028, 0.3392], ["Si", 0.8992, 0.7988, 0.339], ["Si", 0.005, 0.5018, 0.3404], ["C", 0.15, 0.05, 0.3066], ["C", 0.45, 0.15, 0.3066], ["C", 0.35, 0.45, 0.3066], ["C", 0.65, 0.55, 0.3066], ["C", 0.55, 0.85, 0.3066], ["C", 0.85, 0.95, 0.3066], ["C", 0.75, 0.25, 0.3066], ["C", 0.05, 0.35, 0.3066], ["C", 0.95, 0.65, 0.3066], ["C", 0.25, 0.75, 0.3066], ["Si", 0.0, 0.0, 0.2725], ["Si", 0.3, 0.1, 0.2725], ["Si", 0.2, 0.4, 0.2725], ["Si", 0.5, 0.5, 0.2725], ["Si", 0.4, 0.8, 0.2725], ["Si", 0.7, 0.9, 0.2725], ["Si", 0.6, 0.2, 0.2725], ["Si", 0.9, 0.3, 0.2725], ["Si", 0.8, 0.6, 0.2725], ["Si", 0.1, 0.7, 0.2725], ["C", 0.25, 0.25, 0.2385], ["C", 0.35, 0.95, 0.2385], ["C", 0.45, 0.65, 0.2385], ["C", 0.55, 0.35, 0.2385], ["C", 0.65, 0.05, 0.2385], ["C", 0.75, 0.75, 0.2385], ["C", 0.85, 0.45, 0.2385], ["C", 0.95, 0.15, 0.2385], ["C", 0.05, 0.85, 0.2385], ["C", 0.15, 0.55, 0.2385], ["Si", 0.1, 0.2, 0.2044], ["Si", 0.2, 0.9, 0.2044], ["Si", 0.3, 0.6, 0.2044], ["Si", 0.4, 0.3, 0.2044], ["Si", 0.5, 1.0, 0.2044], ["Si", 0.6, 0.7, 0.2044], ["Si", 0.7, 0.4, 0.2044], ["Si", 0.8, 0.1, 0.2044], ["Si", 0.9, 0.8, 0.2044], ["Si", 1.0, 0.5, 0.2044], ["C", 0.15, 0.05, 0.1703], ["C", 0.45, 0.15, 0.1703], ["C", 0.35, 0.45, 0.1703], ["C", 0.65, 0.55, 0.1703], ["C", 0.55, 0.85, 0.1703], ["C", 0.85, 0.95, 0.1703], ["C", 0.75, 0.25, 0.1703], ["C", 0.05, 0.35, 0.1703], ["C", 0.95, 0.65, 0.1703], ["C", 0.25, 0.75, 0.1703], ["Si", 0.0, 0.0, 0.1363], ["Si", 0.3, 0.1, 0.1363], ["Si", 0.2, 0.4, 0.1363], ["Si", 0.5, 0.5, 0.1363], ["Si", 0.4, 0.8, 0.1363], ["Si", 0.7, 0.9, 0.1363], ["Si", 0.6, 0.2, 0.1363], ["Si", 0.9, 0.3, 0.1363], ["Si", 0.8, 0.6, 0.1363], ["Si", 0.1, 0.7, 0.1363], ["C", 0.25, 0.25, 0.1022], ["C", 0.35, 0.95, 0.1022], ["C", 0.45, 0.65, 0.1022], ["C", 0.55, 0.35, 0.1022], ["C", 0.65, 0.05, 0.1022], ["C", 0.75, 0.75, 0.1022], ["C", 0.85, 0.45, 0.1022], ["C", 0.95, 0.15, 0.1022], ["C", 0.05, 0.85, 0.1022], ["C", 0.15, 0.55, 0.1022], ["Si", 0.0981, 0.199, 0.0686], ["Si", 0.1951, 0.8985, 0.0673], ["Si", 0.2979, 0.601, 0.0692], ["Si", 0.4036, 0.3006, 0.0676], ["Si", 0.5017, 0.0016, 0.0682], ["Si", 0.5987, 0.6988, 0.0686], ["Si", 0.6949, 0.3988, 0.0671], ["Si", 0.7977, 0.1013, 0.0686], ["Si", 0.9037, 0.8007, 0.0675], ["Si", 0.0012, 0.5019, 0.0683], ["C", 0.1422, 0.0478, 0.0326], ["C", 0.4553, 0.1515, 0.0317], ["C", 0.3469, 0.4521, 0.0361], ["C", 0.6429, 0.5483, 0.0324], ["C", 0.5504, 0.8494, 0.0362], ["C", 0.8484, 0.9515, 0.0357], ["C", 0.7446, 0.2494, 0.0328], ["C", 0.0485, 0.3501, 0.0359], ["C", 0.9552, 0.6515, 0.0315], ["C", 0.2465, 0.7482, 0.0336], ["Si", 0.9775, 0.0274, 0.9996], ["Si", 0.2988, 0.0965, 0.0026], ["Si", 0.2022, 0.3865, 0.0035], ["Si", 0.4784, 0.5257, 0.0001], ["Si", 0.3981, 0.8107, 0.0035], ["Si", 0.7037, 0.8861, 0.0031], ["Si", 0.6139, 0.1726, 0.9947], ["Si", 0.8953, 0.3135, 0.0028], ["Si", 0.7981, 0.5994, 0.0014], ["Si", 0.1152, 0.6743, 0.996], ["O", 0.3775, 0.5046, 0.8225], ["O", 0.3071, 0.7686, 0.6577], ["Ti", 0.8519, 0.5859, 0.6193], ["O", 0.3815, 0.2324, 0.9022], ["Ti", 0.6714, 0.0317, 0.792], ["O", 0.1672, 0.5087, 0.6768], ["O", 0.9481, 0.4861, 0.7231], ["O", 0.3776, 0.4364, 0.428], ["O", 0.5853, 0.1438, 0.7527], ["O", 0.2165, 0.329, 0.6136], ["O", 0.0982, 0.7102, 0.732], ["Ti", 0.5529, 0.5499, 0.5515], ["O", 0.362, 0.5546, 0.5298], ["O", 0.7225, 0.4564, 0.6736], ["Ti", 0.2848, 0.3928, 0.5648], ["O", 0.1027, 0.4015, 0.5387], ["O", 0.5774, 0.8704, 0.4314], ["O", 0.1719, 0.0062, 0.919], ["O", 0.6546, 0.5476, 0.4302], ["Si", 0.7461, 0.7233, 0.7817], ["O", 0.9419, 0.1765, 0.9777], ["O", 0.7318, 0.7752, 0.8789], ["Si", 0.2998, 0.7429, 0.6086], ["O", 0.7365, 0.8819, 0.7654], ["O", 0.6075, 0.4319, 0.5137], ["O", 0.5774, 0.1989, 0.4605], ["Si", 0.0637, 0.8824, 0.9245], ["O", 0.5879, 0.1871, 0.5373], ["O", 0.8312, 0.19, 0.5343], ["Si", 0.4166, 0.5538, 0.87], ["O", 0.1657, 0.9983, 0.6965], ["Si", 0.1033, 0.5465, 0.722], ["Ti", 0.3184, 0.8975, 0.6991], ["O", 0.9695, 0.445, 0.6224], ["Si", 0.482, 0.163, 0.7128], ["O", 0.153, 0.5199, 0.9762], ["O", 0.7329, 0.6207, 0.7429], ["O", 0.5249, 0.2693, 0.6757], ["Ti", 0.4359, 0.133, 0.5034], ["O", 0.2468, 0.2408, 0.9788], ["Ti", 0.2014, 0.1758, 0.8965], ["O", 0.2736, 0.544, 0.8963], ["Ti", 0.5625, 0.8592, 0.5555], ["O", 0.1147, 0.4419, 0.836], ["O", 0.1983, 0.4748, 0.7578], ["Ti", 0.0274, 0.4775, 0.4961], ["O", 0.658, 0.0203, 0.9766], ["O", 0.206, 0.6043, 0.5951], ["O", 0.6287, 0.7142, 0.5297], ["Si", 0.8848, 0.7259, 0.8649], ["O", 0.8508, 0.9521, 0.431], ["O", 0.4626, 0.0103, 0.6914], ["O", 0.4653, 0.7134, 0.8746], ["O", 0.9382, 0.5897, 0.8887], ["Si", 0.8114, 0.5567, 0.7035], ["Si", 0.0948, 0.7067, 0.5684], ["O", 0.6121, 0.2463, 0.9481], ["O", 0.7067, 0.2319, 0.6096], ["Si", 0.2213, 0.5226, 0.8058], ["O", 0.5347, 0.4464, 0.8869], ["O", 0.1204, 0.0454, 0.4311], ["O", 0.3522, 0.9535, 0.9792], ["O", 0.3257, 0.2458, 0.5331], ["O", 0.8535, 0.4293, 0.4926], ["O", 0.1698, 0.7616, 0.4455], ["Ti", 0.1517, 0.1712, 0.717], ["O", 0.1235, 0.7512, 0.9503], ["O", 0.0934, 0.6664, 0.5191], ["O", 0.7827, 0.2574, 0.4327], ["Ti", 0.6069, 0.3668, 0.6338], ["O", 0.3479, 0.1114, 0.4542], ["O", 0.8782, 0.7066, 0.8136], ["O", 0.4656, 0.4213, 0.5943], ["O", 0.142, 0.1402, 0.8447], ["Si", 0.1662, 0.7935, 0.7716], ["O", 0.9404, 0.7065, 0.5847], ["O", 0.8568, 0.6744, 0.6696], ["O", 0.0475, 0.3439, 0.4336], ["Si", 0.1056, 0.3884, 0.6461], ["O", 0.065, 0.2618, 0.6763], ["Si", 0.7139, 0.1388, 0.5675], ["O", 0.9532, 0.934, 0.9584], ["O", 0.3297, 0.2114, 0.7286], ["O", 0.6959, 0.9762, 0.5764], ["O", 0.6902, 0.5308, 0.5957], ["O", 0.0438, 0.1898, 0.7627], ["Ti", 0.2696, 0.6537, 0.4857], ["O", 0.4439, 0.6746, 0.9775], ["O", 0.9345, 0.6402, 0.4327], ["O", 0.3149, 0.8446, 0.754], ["Ti", 0.0966, 0.4842, 0.8909], ["O", 0.4478, 0.4267, 0.9612], ["O", 0.4108, 0.7219, 0.4579], ["Ti", 0.0148, 0.0832, 0.8066], ["O", 0.0845, 0.3129, 0.9117], ["O", 0.4454, 0.956, 0.5237], ["Si", 0.5914, 0.7882, 0.8511], ["O", 0.6124, 0.6925, 0.8099], ["O", 0.187, 0.6862, 0.8096], ["Si", 0.4961, 0.3328, 0.9225], ["O", 0.1918, 0.8397, 0.5808], ["O", 0.455, 0.7463, 0.5906], ["O", 0.5732, 0.9457, 0.8344], ["O", 0.8277, 0.0954, 0.8154], ["O", 0.7485, 0.7432, 0.9781], ["O", 0.8472, 0.4552, 0.9774], ["Ti", 0.7231, 0.2925, 0.4969], ["O", 0.188, 0.502, 0.4623], ["O", 0.9939, 0.8458, 0.8798], ["O", 0.0711, 0.9184, 0.7868]]}, "definitions": "The barrier for holes is the channel's valence edge less the insulator's, and that for electrons is the insulator's conduction edge less the channel's. By our own rule, the glass's valence edge passes over one filled level for every 20 anions, which in oxides usually puts it 0.2 to 0.7 eV under the highest, and with nitrogen can put it further. Its conduction edge passes over up to as many empty levels that are spread over fewer than ten atoms.", "run_times": ["r²SCAN and HSE06 on the channel's crystal in our DFT code (8 atoms): 9 s on 16 vCPUs (AMD EPYC).", "melt, quench and vibrations of the glass with PET-MAD, 6 runs (108 atoms): 1,523 to 1,794 s each on 4 vCPUs (AMD EPYC).", "r²SCAN relaxation of the glass in our DFT code, 6 runs (108 atoms): 120 to 545 s each on 16 vCPUs (AMD EPYC, Intel Xeon).", "levels of the glass in our DFT code, once with HSE06 and twice with dielectric-dependent PBE0, 6 runs (108 atoms): 301 to 599 s each on 16 vCPUs (AMD EPYC, Intel Xeon).", "melt and quench of the insulator on the channel with PET-MAD, 10 runs (240 atoms): 1,081 to 1,509 s each on 16 vCPUs (AMD EPYC).", "r²SCAN relaxation of the stack in our DFT code, 10 runs (240 atoms): 93 to 221 s each on 16 vCPUs (AMD EPYC, Intel Xeon)."]}